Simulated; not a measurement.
{"formula": "IrCuZn", "space_group": "C2/m", "property": "optical response and colour of a metal", "method": {"name": "r²SCAN", "program": "dft", "known_error": "In our tests on 21 metals, its reflectance near 633 nm missed the measured one by 4 percentage points in the median, but by 19 to 28 in copper, TiN and AuAl₂, and in an earlier test by 38 in VN."}, "notes": ["The spectrum is that of independent particles, without local fields or spin–orbit coupling. The free electrons' damping isn't calculated, but taken as 0.1 eV. The transitions between bands are smeared by 0.1 eV, and their lifetimes, which would smooth peaks and dips, are left out.", "A reflectance is a flat surface's at normal incidence, and the colour is that of its mirror reflection in daylight. They and ε are means over polarisations. The film is free-standing and has that mean ε, and the sunlight is AM1.5G. The sphere is far smaller than the wavelength, and a value for a range is a mean over photon energy.", "r²SCAN puts the filled d bands of Cu too high, so any transitions from them begin too low, in a true metal by some tenths of an eV.", "The lowest plasmon is taken as the first energy at which ε₁ rises through zero with an ε₂ under 2, or under 5 if that zero is sharp. The strongest peak of energy loss can lie far higher. Over 8 eV ε₁ often grazes zero, so the plasmon can be many eV wide, and another zero could have counted. Its energy hasn't been tested against measurement."], "values": {"unscreened_plasma_energy_of_free_electrons_eV": 4.04, "least_unscreened_plasma_energy_over_polarisations_eV": 3.48, "polarisation_of_plasmon_and_onset": "in the direction in which the crystal conducts best", "lowest_plasmon_eV": 16.06, "interband_onset_eV": null, "reflectance_percent": {"450 nm": 57, "550 nm": 56, "633 nm": 57, "650 nm": 57}, "permittivity_at_633_nm": {"ε1": 0.29, "ε2": 21}, "interband_ε2": {"0.5 eV": 99, "0.75 eV": 55, "1 eV": 49, "1.25 eV": 35, "1.5 eV": 25, "2 eV": 21, "3 eV": 17, "5 eV": 7.5}, "colour_CIELAB": {"L*": 80, "a*": 0, "b*": 0, "C*": 1}, "sunlight_absorbed_by_an_opaque_piece_percent": 38, "daylight_through_a_10_nm_film_percent": 20, "width_of_hyperbolic_range_eV": 0.0, "absorption_of_a_small_sphere_in_water_um2_per_um3": {"400 to 700 nm": 13, "700 to 1350 nm": 4.4}, "mean_interband_ε2_from_800_to_2500_nm": 49}, "structure": {"cell": {"a": 8.413, "b": 3.796, "c": 5.264, "beta": 110.54}, "sites": [["Ir", "4i", 0.163, 0, 0.0816], ["Cu", "4i", 0.4988, 0, 0.7457], ["Zn", "4i", 0.1691, 0, 0.5856]], "relaxed_in": "r²SCAN", "starting_structure": "a calculated one from the Alexandria database"}, "ground_state": {"method": "r²SCAN", "program": "dft", "energy_above_hull_meV_per_atom": 98, "magnetic_order": "none"}, "notes_on_the_results": {"notes": ["The free electrons' plasma energy is 4.04 eV (4.7 along b, 3.9 at 35° from c and 3.5 at 15° from a). The plasmon is given for light polarised in the direction in which the crystal conducts best. That polarisation's ε₁ first rises through zero at 5.19 eV, but with an ε₂ of 6.3 that is too damped to count as a plasmon. The lowest zero that is sharp, or has little loss, is the plasmon at 16.06 eV.", "For light polarised in the direction in which the crystal conducts best, the ε₂ of the transitions between bands is already over 1 at 0.3 eV, the lowest energy that is looked at, so no onset is given. A clear window, in which it stays under 1 just above the plasmon, is looked for only where the plasmon lies under 5 eV.", "At 633 nm, by axis, ε is −8.0 + 18i along b, −3.3 + 24i perpendicular to the ab plane and 12 + 22i along a. Depending on the polarisation, the reflectance runs from 50 to 62%, a contrast of 12 points.", "The absorption of a small sphere of it in water has no strong, clear peak between 0.5 and 5 eV, but rises to 63 μm² per μm³ by 5 eV. The sphere's plasmon needs ε₁ near −3.5 and a small ε₂.", "From 1.32 eV to 2.49 eV, ε₁ is negative for one polarisation and positive for another, and that is the widest of several such stretches. But to count as hyperbolic it has to be larger in size than ε₂ in both, and no such range is 0.05 eV wide. Within that stretch it comes nearest at 1.83 eV, where ε is −10 + 19i along b and 11 + 20i along a."]}, "run_times": {"this_property": ["r²SCAN single point with independent-particle optics (6 atoms, 864 k-points, 85 bands, k·p interpolation between the k-points): 1.7 min on 4 vCPUs (AMD EPYC)."]}}